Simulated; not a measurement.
{"formula": "PdAg2Au6", "space_group": "C2/m", "property": "plasma frequency and Fermi velocity", "method": {"name": "r²SCAN", "program": "The DFT code and BoltzTraP2 26.3.1", "known_error": "In our tests on 28 metals, its plasma frequencies missed the measured ones by 13% in the median and were mostly too high, most of all in the magnets Fe and FeSn, at 1.7 and 2.6 times the measured."}, "notes": ["BoltzTraP2 interpolated the bands from 8006 irreducible k-points. The sums over the Fermi surface are at 300 K, without spin–orbit coupling. The plasma frequency is Drude's, unscreened. All electrons are taken to have one mean free path λ, which isn't calculated. Correlations that make electrons heavier are left out.", "The remaining notes are on the crystal's structure and ground state.", "The crystal's structure is within 0.1 Å of space group Immm."], "values": {"plasma_frequency_eV": 6.78, "rms_fermi_velocity_1e5_m_per_s": 10.6, "resistivity_times_mean_free_path_1e-16_ohm_m2": 11.9, "lowest_plasma_frequency_eV": 6.26, "highest_plasma_frequency_eV": 7.4, "resistivity_times_mean_free_path_along_best_axis_1e-16_ohm_m2": 10.3, "resistivity_times_mean_free_path_along_worst_axis_1e-16_ohm_m2": 13.9}, "structure": {"cell": {"a": 9.642, "b": 7.882, "c": 4.81, "beta": 119.29}, "sites": [["Pd", "2a", 0, 0, 0], ["Ag", "4i", 0.3322, 0, 0.3326], ["Au", "4h", 0, 0.1797, 0.5], ["Au", "8j", 0.1649, 0.3149, 0.1647]], "relaxed_in": "r²SCAN", "starting_structure": "a calculated one from the Alexandria database"}, "ground_state": {"method": "r²SCAN", "program": "dft", "energy_above_hull_meV_per_atom": 68, "magnetic_order": "none"}, "notes_on_the_results": {"notes": ["The plasma frequency is 7.40 eV at 3° from the normal to the bc plane, 6.64 at 3° from c and 6.26 along b, with a root mean square of 6.78. On their own k-mesh, these sums have 0.28 states per eV and atom at the Fermi level.", "The resistivity times λ is 10.3 × 10⁻¹⁶ Ω m² at 3° from the normal to the bc plane, 12.0 at 3° from c and 13.9 along b, with a harmonic mean of 11.9."]}, "run_times": {"this_property": ["r²SCAN single point with band energies, 20 runs (9 atoms, 288 k-points): from 13 s (bands at 143 k-points) to 98 s (bands at 889 k-points) on 16 vCPUs, summing to 13 min.", "BoltzTraP2, band interpolation and Boltzmann transport, 4 runs (9 atoms, 5 bands): from 10 s (143 irreducible k-points) to 41 s (2,748 irreducible k-points) on 4 vCPUs (AMD EPYC), summing to 80 s.", "BoltzTraP2, band interpolation and Boltzmann transport (9 atoms, 5 bands, 8,006 irreducible k-points): 3.0 min on 32 vCPUs (AMD EPYC).", "Together these used 5.1 vCPU-hours."]}}